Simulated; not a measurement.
{"material": "BaCu", "space_group": "P6_3/mmc (194)", "method": "Plane-wave PAW DFT in our DFT code, on a perfect, fully ordered crystal, which may really be disordered, or stable only at another pressure or temperature. The main method, r²SCAN, relaxed it at 0 K within its space group, and searched its primitive cell for a lower electronic or magnetic state. Its Fermi surface is in r²SCAN, PBEsol, LAK (the meta-GGA of Lebeda, Aschebrock and Kümmel), HSE06 and r²SCAN with spin–orbit coupling, all from that structure and any moments, with no further search. Spin–orbit coupling is left out unless it's named. The interpolated bands were cut into sheets at a row of energies, for a thermal mean at 295 K, and Chambers's formula was summed over the electrons' semiclassical orbits on them, without magnetic breakdown. Except in any section on phonons, the scattering isn't calculated. Every state is assumed to have either the same mean free path λ or the same relaxation time, whose size then cancels from the weak-field Hall coefficient. In LAK and r²SCAN with spin–orbit coupling the sheets are the program's coarser ones, since the run with the usual ones failed. The Hall tensors for assumed scattering in LAK and r²SCAN with spin–orbit coupling, at 295 K, and any bands' parts of them, come instead from further runs, in which our own code summed the weak-field limit of Chambers's formula over the sheets' triangles, with no orbits. Those sheets were cut at the usual accuracy.", "definitions": "The Hall tensor R is that of E = (R B) × J, and is negative for electrons. Its mean is a third of its trace. The Hall density is 1/|eR|, from that mean, and counts the carriers only for a single round pocket. ρλ is the resistivity times an equal path, and its mean is that of the mean conductivity. The Hall mobility is the size of the mean R over the mean resistivity, so in an anisotropic metal it mixes directions. It's left out where the anisotropy is extreme, or puts it above the mobility for every choice of axes. The ballistic conductance is per area of the named plane. x lies along a, y in the plane of a and b, and z at right angles to both.", "tests": "Our tests, as shares of a Hall tensor's largest component (or of 0.5e-10 m³/C, if that is more), for assumed scattering: in the main method, finer meshes and sheets moved about 4,000 metals' tensors at 0 K by a median 0.3%, about one in 100 by over 10%, and the worst by 56%. Our own sum over the triangles stands in for the orbits where the usual sheets failed, where ρλ differs over tenfold between directions, or where the tensors at 0 and 295 K lie very far apart. In PBEsol, VASP with BoltzTraP2 repeated 131 cells of up to 8 atoms within a median 2.5% for equal paths and 5% for equal times, though a tenth were over about 20% off, and the worst 73%. The finer settings moved the mean transverse magnetoresistance at 100 T nm by a median 0.3% of itself and up to 20%, where it's over 0.001%. HSE06's k-mesh is twice as coarse as the others', and neither it nor the phonons' meshes were tested.", "lab_check": "Our Hall coefficients missed their lab check, which was fixed beforehand for equal paths. In 15 nonmagnetic compounds at room temperature, two of them silicides and none an aluminide, the main method's differed from the measured ones by a median 59%, with one sign wrong, and 5 of 14 elements' signs were wrong too. For equal times the compounds' differed by 57%, with no sign wrong. With the phonons' own scattering they differed by 39%, with no sign wrong, in the 14 that gave a value. Most of the measurements are of films or were read off figures, and three doubtful ones were left out. Other studies of three of our worst misses, which we looked for only afterwards, differ from those used by up to tenfold and lie nearer to ours, so these figures may overstate our errors up to twofold.", "doubts": ["Dispersion may matter to its structure, and was left out, so any weakly bound layers or chains may lie too far apart.", "Some of these results are doubtful; see the notes after them."], "with_the_phonons'_scattering": "Its phonons weren't calculated, so its stability is unchecked too.", "Hall_coefficient_at_295_K_for_assumed_scattering_1e-10_m3_C": {"r²SCAN": {"equal_mean_free_paths": {"field along a": -4.53, "field along c": -2.8, "mean": -3.95}, "equal_relaxation_times": {"field along a": 0.391, "field along c": -1.49, "mean": -0.235}}, "PBEsol": {"equal_mean_free_paths": {"field along a": -8.81, "field along c": -6.72, "mean": -8.11}, "equal_relaxation_times": {"field along a": -1.39, "field along c": -3.17, "mean": -1.98}}, "LAK": {"equal_mean_free_paths": {"field along a": -7.44, "field along c": -9.54, "mean": -8.14}, "equal_relaxation_times": {"field along a": -0.904, "field along c": -2.38, "mean": -1.39}}, "HSE06": {"equal_mean_free_paths": {"field along a": -5.05, "field along c": -0.712, "mean": -3.61}, "equal_relaxation_times": {"field along a": -1.32, "field along c": -1.68, "mean": -1.44}}, "r²SCAN with spin–orbit coupling": {"equal_mean_free_paths": {"field along a": -5.74, "field along c": -4.07, "mean": -5.18}, "equal_relaxation_times": {"field along a": -1.58, "field along c": -2.18, "mean": -1.78}}}, "its_mean_for_equal_paths": {"sign": "All 5 methods with a value have it negative, though they share that assumption.", "range_across_methods_1e-10_m3_C": 4.53, "as_percent_of_their_mean_size": 78.0}, "from_that_mean": {"r²SCAN": {"sign": "as of electrons", "Hall_density_1e22_per_cm3": 1.58, "Hall_density_per_atom": 0.567, "Hall_mobility_for_each_nm_of_path_cm2_V_s": 1.24}, "PBEsol": {"sign": "as of electrons", "Hall_density_1e22_per_cm3": 0.769, "Hall_density_per_atom": 0.276, "Hall_mobility_for_each_nm_of_path_cm2_V_s": 2.5}, "LAK": {"sign": "as of electrons", "Hall_density_1e22_per_cm3": 0.767, "Hall_density_per_atom": 0.275, "Hall_mobility_for_each_nm_of_path_cm2_V_s": 2.53}, "HSE06": {"sign": "as of electrons", "Hall_density_1e22_per_cm3": 1.73, "Hall_density_per_atom": 0.621, "Hall_mobility_for_each_nm_of_path_cm2_V_s": 1.07}, "r²SCAN with spin–orbit coupling": {"sign": "as of electrons", "Hall_density_1e22_per_cm3": 1.2, "Hall_density_per_atom": 0.432, "Hall_mobility_for_each_nm_of_path_cm2_V_s": 1.58}}, "by_band_in_r²SCAN_for_equal_paths": {"about": "The bands near the Fermi level, upwards in energy, but for those with next to no part. Two that a screw axis sticks together on a face of the zone count as one.", "bands": [{"percent_of_the_conductivity": 41.2, "part_of_the_mean_Hall_coefficient_1e-10_m3_C": 16.4}, {"percent_of_the_conductivity": 58.8, "part_of_the_mean_Hall_coefficient_1e-10_m3_C": -20.3}]}, "magnetoresistance": {"about": "The rise of the resistivity in a field, in % and to no finer than 0.001, for equal paths. It depends only on the field times the path. A mean is over fields and currents along x, y and z. These values have no lab check.", "transverse_mean": {"r²SCAN": {"100 T nm": 4.6, "1000 T nm": 90.0}, "PBEsol": {"100 T nm": 4.0, "1000 T nm": 82.0}, "LAK": {"100 T nm": 5.1, "1000 T nm": 94.0}, "HSE06": {"100 T nm": 4.6, "1000 T nm": 88.0}, "r²SCAN with spin–orbit coupling": {"100 T nm": 4.8, "1000 T nm": 87.0}}, "longitudinal_mean": {"r²SCAN": {"100 T nm": 2.1, "1000 T nm": 28.0}, "PBEsol": {"100 T nm": 1.9, "1000 T nm": 26.0}, "LAK": {"100 T nm": 2.2, "1000 T nm": 30.0}, "HSE06": {"100 T nm": 2.2, "1000 T nm": 26.0}, "r²SCAN with spin–orbit coupling": {"100 T nm": 1.8, "1000 T nm": 24.0}}, "in_r²SCAN_at_100_T_nm": {"field along x": {"current along x": 2.7, "current along y": 5.6, "current along z": 3.5}, "field along y": {"current along x": 5.6, "current along y": 2.5, "current along z": 3.5}, "field along z": {"current along x": 4.7, "current along y": 4.7, "current along z": 0.99}}}, "Fermi_surface": {"r²SCAN": {"rho_lambda_1e-16_ohm_m2": {"along a": 31.3, "along c": 33.3, "mean": 32.0}, "mean_speed_1e5_m_s": 4.94, "ballistic_conductance_1e15_S_m2": {"(0001)": 0.205, "(10-10)": 0.229, "(11-20)": 0.227, "(10-11)": 0.236}}, "PBEsol": {"rho_lambda_1e-16_ohm_m2": {"along a": 31.1, "along c": 35.4, "mean": 32.4}, "mean_speed_1e5_m_s": 4.9, "ballistic_conductance_1e15_S_m2": {"(0001)": 0.196, "(10-10)": 0.229, "(11-20)": 0.226, "(10-11)": 0.235}}, "LAK": {"rho_lambda_1e-16_ohm_m2": {"along a": 31.2, "along c": 34.1, "mean": 32.1}, "mean_speed_1e5_m_s": 4.86, "ballistic_conductance_1e15_S_m2": {"(0001)": 0.2, "(10-10)": 0.228, "(11-20)": 0.227, "(10-11)": 0.235}}, "HSE06": {"rho_lambda_1e-16_ohm_m2": {"along a": 34.1, "along c": 33.3, "mean": 33.9}, "mean_speed_1e5_m_s": 5.84, "ballistic_conductance_1e15_S_m2": {"(0001)": 0.203, "(10-10)": 0.213, "(11-20)": 0.21, "(10-11)": 0.22}}, "r²SCAN with spin–orbit coupling": {"rho_lambda_1e-16_ohm_m2": {"along a": 32.2, "along c": 34.3, "mean": 32.9}, "mean_speed_1e5_m_s": 4.89, "ballistic_conductance_1e15_S_m2": {"(0001)": 0.199, "(10-10)": 0.222, "(11-20)": 0.22, "(10-11)": 0.229}}}, "at_0_K": {"Hall_coefficient_1e-10_m3_C": {"r²SCAN": {"equal_mean_free_paths": {"field along a": -10.6, "field along c": -11.4, "mean": -10.9}, "equal_relaxation_times": {"field along a": 0.135, "field along c": -3.1, "mean": -0.945}}}, "largest_change_of_a_component_with_finer_meshes_and_sheets_in_r²SCAN": {"equal_mean_free_paths": {"1e-10_m3_C": 0.068, "percent_of_the_largest_component": 0.6}, "equal_relaxation_times": {"1e-10_m3_C": 0.05, "percent_of_the_largest_component": 1.6}}}, "copper_calculated_likewise": {"Hall_coefficient_at_295_K_1e-10_m3_C": {"with_the_phonons'_scattering": {"r²SCAN": -0.399, "PBEsol": -0.389, "RPBE": -0.477}, "equal_mean_free_paths": {"r²SCAN": -0.357, "PBEsol": -0.358, "LAK": -0.35, "HSE06": -0.375}, "equal_relaxation_times": {"r²SCAN": -0.452, "PBEsol": -0.453, "LAK": -0.444, "HSE06": -0.472}}, "transverse_magnetoresistance_at_100_T_nm_percent": {"r²SCAN": 0.027, "PBEsol": 0.027, "LAK": 0.027, "HSE06": 0.028}}, "structure_in_r²SCAN": {"conventional_cell": {"lengths_A": [4.4564, 4.4564, 16.6944], "angles_deg": [90.0, 90.0, 120.0]}, "primitive_vectors_A": [[4.4564, 0.0, 0.0], [-2.2282, 3.8594, 0.0], [0.0, 0.0, 16.6944]], "fractional_sites": [["Ba", 0.3333, 0.6667, 0.6261], ["Ba", 0.6667, 0.3333, 0.1261], ["Ba", 0.6667, 0.3333, 0.3739], ["Ba", 0.3333, 0.6667, 0.8739], ["Cu", 0.0, 0.0, 0.25], ["Cu", 0.0, 0.0, 0.75], ["Cu", 0.3333, 0.6667, 0.25], ["Cu", 0.6667, 0.3333, 0.75]]}, "notes_on_the_results": {"doubts": ["In HSE06 the program warned of a possible lower state, with a gap or unpaired spins, though true metals can get that warning too. None was searched for.", "For a field along at least one axis, the Hall coefficient's sign depends on the scattering.", "In r²SCAN its bands' parts of the mean Hall coefficient for equal paths nearly cancel, so unequal scattering could change even its sign.", "In LAK the Hall tensor's terms change sharply with energy, which our row of energies may not resolve, so at 295 K it may be 10% off or more."]}, "run_times": ["r²SCAN relaxation of the crystal, with a search for lower electronic states, in our DFT code (8 atoms): 150 s on 32 vCPUs (AMD EPYC).", "r²SCAN Fermi sheets at 295 K, with their orbits in a magnetic field, in our DFT code (8 atoms): 258 s on 16 vCPUs (AMD EPYC 9755).", "r²SCAN Fermi sheets at 0 K, with their orbits in a magnetic field, in our DFT code, 2 runs (8 atoms): 32 to 38 s each on 16 vCPUs (AMD EPYC, AMD EPYC 9755).", "PBEsol Fermi sheets at 295 K, with their orbits in a magnetic field, in our DFT code (8 atoms): 307 s on 16 vCPUs (Intel Xeon).", "LAK Fermi sheets at 295 K, with their orbits in a magnetic field, in our DFT code, in which at least one calculation stopped for want of memory: 106 s on 16 vCPUs (Intel Xeon).", "LAK Fermi sheets at 295 K, with their orbits in a magnetic field, in our DFT code (8 atoms): 58 s on 16 vCPUs (AMD EPYC 9755).", "HSE06 Fermi sheets at 295 K, with their orbits in a magnetic field, in our DFT code (8 atoms): 319 s on 16 vCPUs (Intel Xeon).", "r²SCAN with spin–orbit coupling Fermi sheets at 295 K, with their orbits in a magnetic field, in our DFT code, in which at least one calculation stopped for want of memory: 351 s on 16 vCPUs (Intel Xeon).", "r²SCAN with spin–orbit coupling Fermi sheets at 295 K, with their orbits in a magnetic field, in our DFT code (8 atoms): 125 s on 16 vCPUs (Intel Xeon).", "LAK Fermi sheets at 295 K, for the sum over their triangles, in our DFT code (8 atoms): 256 s on 16 vCPUs (Intel Xeon).", "r²SCAN with spin–orbit coupling Fermi sheets at 295 K, for the sum over their triangles, in our DFT code, in which at least one calculation stopped for want of memory: 268 s on 16 vCPUs (AMD EPYC).", "r²SCAN with spin–orbit coupling Fermi sheets at 295 K, for the sum over their triangles, in our DFT code (8 atoms): 426 s on 32 vCPUs (AMD EPYC)."]}